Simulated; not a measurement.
{"formula": "Se2S", "space_group": "C2", "property": "surface energy and band edges", "of": {"face": "(3 1 0)", "terminations": ["Se, with SeS at 1.43 Å beneath it as cut", "SeS, with Se at 1.43 Å beneath it as cut"]}, "method": {"name": "r²SCAN+rVV10 on a slab", "program": "dft"}, "notes": ["The cut breaks no bond between nearest neighbours.", "The slab's two sides differ, so its energy and stress are their means, and any pair of numbers is in the order of the terminations.", "The slab is bare and stoichiometric. A learned potential (PET-OMat) chose its cut.", "The remaining notes are on the crystal's structure and ground state.", "The gap in r²SCAN+rVV10 is typically 20 to 30% too narrow, by our tests."], "caution": "Some of these results are doubtful; see the notes after them.", "structure": {"cell": {"a": 7.288, "b": 4.448, "c": 4.824, "beta": 90.69}, "sites": [["Se", "4c", 0.1148, 0, 0.3256], ["S", "2a", 0, 0.6933, 0]], "relaxed_in": "r²SCAN+rVV10", "starting_structure": "a calculated one from the Alexandria database", "slab": {"atoms": 30, "thickness_A": 21.3, "surface_cell": {"a": 4.82, "b": 7.6, "gamma": 89.7}}}, "values": {"mean_surface_energy_J_per_m2": null, "ionisation_energy_eV": null, "electron_affinity_eV": null}, "ground_state": {"method": "r²SCAN+rVV10", "program": "dft", "energy_above_hull_meV_per_atom": 35, "magnetic_order": "none"}, "notes_on_the_results": {"notes": ["As cut, the slab has an electric field inside, from a polar cut or from charge that passes between its sides, and it wasn't relaxed. Another termination of this face needn't have one. Such a field tilts a slab's levels, and makes its energy depend on its thickness. So its figures are unreliable, and none is given as a value."], "on_the_method": {"known_error": "None applies, since it gives no value."}}, "run_times": {"this_property": ["The learned potential PET-OMat, first guess at the structure, which DFT may not use (3 atoms): 10 s on 4 vCPUs (AMD EPYC).", "The learned potential PET-OMat, screening and relaxations of candidate slabs, 5 runs (at most 128 atoms): from 20 s (1 face) to 2.4 min (12 faces) on 16 vCPUs (AMD EPYC), summing to 5.2 min.", "r²SCAN+rVV10 single point, 12 runs: from 10 s (18 atoms, 25 k-points, cell with vacuum) to 89 s (42 atoms, 63 k-points, cell with vacuum) on 16 vCPUs (AMD EPYC), summing to 6.5 min.", "r²SCAN+rVV10 single point, 8 runs: from 7 s (3 atoms, 175 k-points) to 21 s (18 atoms, 25 k-points, cell with vacuum) on 4 vCPUs (AMD EPYC), summing to 88 s.", "r²SCAN+rVV10 relaxation in a fixed cell, 4 runs (cell with vacuum): from 8 s (12 atoms, 16 k-points, 5 steps) to 41 s (42 atoms, 6 k-points, 7 steps) on 16 vCPUs (AMD EPYC), summing to 93 s.", "r²SCAN+rVV10 single point with band energies, 2 runs (cell with vacuum): 21 s (18 atoms, 25 k-points, bands at 33 k-points) and 92 s (42 atoms, 20 k-points, bands at 20 k-points) on 16 vCPUs (AMD EPYC).", "r²SCAN+rVV10 single point with band energies, 2 runs (3 atoms, bands at 1 k-point): 5 s (90 k-points) and 7 s (180 k-points) on 4 vCPUs (AMD EPYC).", "HSE06 single point with band energies (3 atoms, 180 k-points, bands at 7 k-points): 19 s on 16 vCPUs (AMD EPYC).", "HSE06 single point, 2 runs (cell with vacuum): 14 s (12 atoms, 9 k-points) and 64 s (30 atoms, 6 k-points) on 16 vCPUs (AMD EPYC).", "Together these used 4.6 vCPU-hours.", "These runs were for 5 cuts of its faces together."]}}